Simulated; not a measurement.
{"formula": "Cs4US4", "space_group": "I-42m", "property": "refractive index and optical absorption", "method": {"name": "r²SCAN+rVV10 by independent particles, moved to HSE06's gap, without excitons, local fields, phonons or spin–orbit coupling", "program": "dft", "known_error": "We have no test on magnets, and in our tests on 54 other crystals with direct gaps over 1.2 eV, it missed the refractive index measured below the gap by 3% on average."}, "notes": ["Spin–orbit coupling, which is left out, splits a partly filled f shell, and may change the gap and this spectrum markedly.", "The onsets share the error of HSE06's gap. We have no test on such magnets, and in our tests on four magnetic dioxides of actinides HSE06 missed the measured gap by 0.3 eV on average.", "Coordinates of k are in the reciprocal axes of the conventional cell.", "The remaining notes are on the crystal's structure and ground state.", "A partly filled 5f shell has several states in r²SCAN, and a calculation can end in one that is up to 0.1 eV per atom above the lowest, with another gap and another ranking of the magnetic orders.", "The ground state's moments on uranium are the spins alone, without the orbital moments that spin–orbit coupling brings. The real moments on uranium, and their order, may be quite different, or they may vanish.", "r²SCAN puts the filled 5f levels of uranium too high and the empty ones too low, so the real gap may be much wider than r²SCAN's.", "With spin–orbit coupling a gap in r²SCAN+rVV10 is usually too narrow, so it needn't be nearer the real one than the gap without.", "r²SCAN+rVV10 can choose the wrong magnetic order, or give one to a crystal that really has none."], "caution": "Some of these results are doubtful; see the notes after them.", "values": {"refractive_index_at_long_wavelengths": 1.85, "electronic_permittivity": 3.41, "refractive_index_at_589_nm": 1.89, "refractive_index_at_589_nm_by_polarisation": {"across c": 1.89, "along c": 1.9}, "birefringence_at_long_wavelengths": 0.014, "birefringence_at_589_nm": 0.015, "abbe_number": 24, "onset_of_direct_absorption_at_1_per_μm_eV": 2.98, "onset_above_band_gap_eV": 0.03, "onset_of_direct_absorption_at_10_per_μm_eV": 4.49, "direct_absorption_at_589_nm_per_μm": 0, "efficiency_of_an_ideal_solar_cell_0.5_μm_thick_by_direct_absorption_percent": 1.6}, "structure": {"cell": {"a": 7.108, "c": 14.096}, "sites": [["Cs", "8i", 0.1933, 0.1933, 0.355], ["U", "2a", 0, 0, 0], ["S", "8i", 0.2045, 0.2045, 0.1085]], "relaxed_in": "r²SCAN+rVV10", "starting_structure": "a calculated one from the Alexandria database"}, "ground_state": {"method": "r²SCAN+rVV10", "program": "dft", "energy_above_hull_meV_per_atom": 73, "magnetic_order": "ferromagnetic", "kind_of_order_is_decided_in_this_method": false}, "notes_on_the_results": {"notes": ["Every transition is moved up by 2.02 eV, which makes the least direct gap 2.97 eV, as in HSE06. That is also its band gap, to within 0.02 eV.", "The transition across r²SCAN+rVV10's least direct gap, at the zone-boundary point k = (0.5, 0, 0.5), is forbidden or nearly so: its Kane energy 2|p|²/m is under 0.01 eV. No transition at that point up to 3.0 eV higher has a mean Kane energy of 1 eV.", "Some polarisation reaches 1 per μm at 2.97 eV, and each has done so by 3.31 eV. But they don't all reach it at once until 4.20 eV. By axis, it is first reached at 2.97 eV across c and 3.31 eV along c.", "Up to 10 eV, the mean ε₂, smoothed by 0.1 eV, has peaks of 0.88 at 4.6 eV, 3.1 at 5.4 eV and 5.1 at 8.0 eV.", "Sunlight (AM1.5G) offers 2.2 mA/cm² above the band gap of 2.95 eV, of which a film 500 nm thick on a mirror, with no reflection at its front, absorbs 0.7. With only the radiative loss of a perfect absorber with that gap, a film's efficiency would be 1.6%. That is as uncertain as the absorption near the edge.", "The shift exceeds the gap that it corrects, so the strength of the absorption near the edge is uncertain. Where that absorption is strong, the index is uncertain too, even at long wavelengths. In a magnet one shift for all transitions is crude, and those within an ion's own shell, which colour many such crystals, are missing. Its magnetic order, with its orbitals, has less symmetry than the given structure, and so adds to any difference between polarisations. Domains, or warmth, would average that part out. With uranium, spin–orbit coupling could lower the edge by anything from almost nothing to about 1.2 eV, and no value from this spectrum is corrected for that. If p, d or f levels of uranium form a band edge, spin–orbit coupling mixes them, which can brighten a weak or forbidden transition, though not one that parity forbids, and can shrink the spread between polarisations. r²SCAN+rVV10 misplaces the f levels of uranium, so the transitions from or to them are unreliable.", "The order of its spins splits polarisations that the given structure makes alike, so the spread of the onsets is unsure, and the birefringence may owe something to that order.", "The remaining notes are on the crystal's structure and ground state.", "The magnetic order is undecided, since the lowest states are too close to rank with confidence."]}, "run_times": {"this_property": ["HSE06 single point with band energies, 2 runs (9 atoms, 16 k-points, bands at 3 k-points, spin-polarised): 3.0 to 5.5 min each on 16 vCPUs (Intel Xeon).", "PBEsol+U single point, 2 runs (9 atoms, 9 k-points, spin-polarised): 14 to 21 s each on 4 vCPUs (Intel Xeon).", "PBEsol+U search for the lowest filling of the orbitals (9 atoms, 9 k-points, spin-polarised, light settings): 52 s on 4 vCPUs (Intel Xeon).", "r²SCAN+rVV10 single point with independent-particle optics, 2 runs (9 atoms, 128 k-points, spin-polarised): 84 s (1 k-point for the optics, 29 empty bands) and 9.0 min (72 empty bands, k·p interpolation between the k-points) on 16 vCPUs (Intel Xeon).", "Together these used 5.1 vCPU-hours."]}}